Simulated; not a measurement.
{"formula": "EuNb2O6", "space_group": "Pnma", "property": "refractive index and optical absorption", "method": {"name": "r²SCAN by independent particles, moved to HSE06's gap, without excitons, local fields, phonons or spin–orbit coupling", "program": "dft", "known_error": "Our tests don't cover a spectrum that fails its checks."}, "notes": ["Coordinates of k are in the reciprocal axes of the conventional cell.", "The remaining notes are on the crystal's structure and ground state.", "r²SCAN can make the volume of a compound of divalent Eu 5% too small.", "r²SCAN puts europium's filled 4f states too high, so the real gap may be much wider than r²SCAN's.", "r²SCAN can choose the wrong magnetic order, or give one to a crystal that really has none."], "caution": "Some of these results are doubtful; see the notes after them.", "structure": {"cell": {"a": 11.141, "b": 7.622, "c": 5.469}, "sites": [["Eu", "4c", 0.0426, 0.25, 0.0434], ["Nb", "8d", 0.1427, 0.5053, 0.5341], ["O", "4c", 0.1458, 0.25, 0.4574], ["O", "4c", 0.3747, 0.25, 0.1462], ["O", "8d", 0.0252, 0.5387, 0.2748], ["O", "8d", 0.2103, 0.0539, 0.8712]], "relaxed_in": "r²SCAN", "starting_structure": "a calculated one from the Materials Project"}, "values": {"refractive_index_at_589_nm": null, "onset_of_direct_absorption_at_1_per_μm_eV": null}, "ground_state": {"method": "r²SCAN", "program": "dft", "energy_above_hull_meV_per_atom": 0, "magnetic_order": "antiferromagnetic"}, "notes_on_the_results": {"notes": ["The unshifted direct gap is under 0.15 eV. The dipoles grow as one over that gap, and a shift doesn't shrink them, so the absorption near the edge can be far too high. So none of the figures in these notes is given as a value.", "Optical spectrum by independent particles, in the DFT code with r²SCAN, without excitons, local fields, phonons or spin–orbit coupling. Every transition is moved up by 0.37 eV, which makes the least direct gap 0.47 eV, as in HSE06. The band gap in HSE06 is 0.44 eV, and without phonons nothing is absorbed between the two.", "The transition across r²SCAN's least direct gap, at a point near k = (0, 0, 0.28), is weak: its Kane energy 2|p|²/m is 0.02 eV, as a mean over polarisations (0.02 along a, 0.00 along b and 0.06 along c). That is summed over the 2 transitions within about 0.03 eV of the lowest. No transition at that point up to 3.0 eV higher has a mean Kane energy of 1 eV. But absorption is strong just above that gap, from transitions at other k-points, so this one doesn't describe the edge, which is given no Kane energy.", "Averaged over polarisations, absorption reaches 1 per μm (10⁴ cm⁻¹) at 0.47 eV, which is 0.03 eV above the band gap of 0.44 eV, and 10 per μm at 0.53 eV. At 589 nm (2.10 eV) it is 10 per μm.", "Up to 7 eV, the mean ε₂, smoothed by 0.1 eV, has peaks of 29 at 0.6 eV and 8.9 at 6.0 eV.", "With the ions held, the mean permittivity is 17.75 in the static limit, for a long-wave index of 4.21 and a birefringence of 0.816. At 589 nm the mean refractive index is 1.80 (1.80 along a, 1.83 along b and 1.78 along c), with a birefringence of 0.059. That photon's energy lies above the direct gap, so the index there is the real part of a complex one, and can change fast with the wavelength. The mean index rises by 0.2546 from 656 to 486 nm, for an Abbe number of 3.1, which doesn't count, since the crystal absorbs at or near those wavelengths.", "Sunlight (AM1.5G) offers 66.8 mA/cm² above the band gap of 0.44 eV, of which a film 500 nm thick on a mirror, with no reflection at its front, absorbs 65.2. With only the radiative loss of a perfect absorber with that gap, the film's efficiency would be 11.5%.", "The shift exceeds the gap that it corrects, so the strength of the absorption near the edge is uncertain. In a magnet one shift for all transitions is crude, and those within an ion's own shell, which colour many such crystals, are missing. r²SCAN misplaces the f levels of Eu, so the transitions from or to them are unreliable.", "The remaining notes are on the crystal's structure and ground state.", "The crystal's relaxation began in space group P2_1/c with 36 atoms in the primitive cell, and ended within 0.03 Å of the higher symmetry of space group Pnma.", "Learned potentials relaxed some other structures of this formula and put them higher, and DFT didn't calculate them, so one may still be lower."]}, "run_times": {"this_property": ["HSE06 single point with band energies, 2 runs (36 atoms, 18 k-points, spin-polarised): 3.0 min (bands at 11 k-points) and 3.2 min (bands at 5 k-points) on 16 vCPUs (AMD EPYC).", "PBEsol+U single point (36 atoms, 8 k-points, spin-polarised): 24 s on 4 vCPUs (AMD EPYC).", "HSE06 single point (36 atoms, 18 k-points, spin-polarised): 1.7 min on 16 vCPUs (AMD EPYC).", "r²SCAN single point with independent-particle optics (36 atoms, 200 k-points, 100-point k-mesh for the optics, 348 bands, k·p interpolation between the k-points, spin-polarised): 7.8 min on 16 vCPUs (AMD EPYC).", "r²SCAN single point with independent-particle optics (36 atoms, 200 k-points, 1 k-point for the optics, 129 empty bands, spin-polarised): 8.9 min on 16 vCPUs (AMD EPYC).", "Together these used 6.6 vCPU-hours."]}}